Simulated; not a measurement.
{"formula": "Sr5Bi3O", "space_group": "I4/mcm", "property": "band gap and magnetic moments under pressure", "method": {"name": "r²SCAN+rVV10, from cells of slightly less and more volume with the shape and atoms relaxed, at 0 K", "program": "dft", "known_error": "In our tests of r²SCAN on nine mostly stiff crystals without moments, the gap's dE/d ln V was on average 1.0 eV from the measured one and its dE/dP 7 meV per GPa, though a soft crystal's error per GPa can be many times that, and those tests say nothing of a magnet's slopes."}, "notes": ["The remaining notes are on the crystal's structure and ground state.", "Without spin–orbit coupling, the gap in r²SCAN+rVV10 of a compound of Pb, Bi or Po can be far wider than the real one, as it is in PbTe and Bi₂Te₃.", "r²SCAN+rVV10 can choose the wrong magnetic order, or give one to a crystal that really has none."], "caution": "Some of these results are doubtful; see the notes after them.", "values": {"gap_slope_with_pressure_meV_per_GPa": -4.4, "gap_slope_with_log_volume_eV": 0.15, "least_direct_gap_slope_with_log_volume_eV": 0.15, "log_moment_slope_with_log_volume": 0.37, "hydrostatic_bulk_modulus_GPa": 35.0}, "structure": {"cell": {"a": 8.822, "c": 15.297}, "sites": [["Sr", "4c", 0, 0, 0], ["Sr", "16l", 0.1475, 0.6475, 0.1532], ["Bi", "4a", 0, 0, 0.25], ["Bi", "8h", 0.3558, 0.8558, 0], ["O", "4b", 0, 0.5, 0.25]], "relaxed_in": "r²SCAN+rVV10", "starting_structure": "a calculated one from the Alexandria database"}, "ground_state": {"method": "r²SCAN+rVV10", "program": "dft", "energy_above_hull_meV_per_atom": 16, "band_gap_eV": 0.1, "band_gap_with_spin_orbit_eV": 0.0, "magnetic_order": "antiferromagnetic"}, "notes_on_the_results": {"notes": ["With 1% less and more volume (steps of 0.01 in ln V), and the shape and atoms relaxed, in the same magnetic order, the pressure changes by +0.36 and −0.34 GPa, which is a bulk modulus of 35.0 GPa. Each 1% of volume changes a by 0.34% and c by 0.32%.", "The r²SCAN+rVV10 gap changes by −2 meV when squeezed and by +1 meV when stretched, so dE/d ln V is 0.15 eV and dE/dP is −4.4 meV per GPa.", "The gap stays direct, so the least direct gap has nearly the same slope.", "The integral of the spin density's size, which is 0.10 μB per atom, changes by −0.37% when squeezed and by +0.36% when stretched, so d ln m/d ln V is 0.37.", "Its elastic constants didn't settle whether the structure is mechanically stable, and these results are for it with its symmetry kept.", "A slope of under 1 eV in the volume is within the method's error, so even its sign is unsure.", "Spin–orbit coupling closes the gap in r²SCAN+rVV10, so these values, which leave it out, may be far off.", "The remaining notes are on the crystal's structure and ground state.", "The moments vanish in a run with spin–orbit coupling, so the magnetic order that is given may exist only without it."]}, "run_times": {"this_property": ["r²SCAN+rVV10 relaxation in a fixed cell, 8 runs (36 atoms, 36 k-points, spin-polarised): from 34 s (1 step) to 89 s (4 steps) on 16 vCPUs (AMD EPYC), summing to 7.8 min.", "r²SCAN+rVV10 single point with band energies, 3 runs (36 atoms, 36 k-points, bands at 53 k-points, spin-polarised): 74 s to 2.2 min each on 16 vCPUs (AMD EPYC), summing to 5.2 min.", "Together these used 3.5 vCPU-hours."]}}